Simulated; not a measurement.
{"formula": "Ca3PdAg", "space_group": "P2_1/c", "property": "orbital make-up of the electronic states", "method": {"name": "r²SCAN, with Löwdin's projections of the states", "program": "our DFT code", "known_error": "In our tests on 61 crystals, our DFT code and VASP agreed within 0.05 eV on a centre and 1 point on a share nine times in ten, but another choice of orbitals often changes a share by 10 to 60% of itself, and typically moves a centre by 0.1 eV, or by 0.3 for an early metal's d and 0.7 for a metal's p."}, "notes": ["Our DFT code projects the states on free atoms' orbitals, made orthogonal by Löwdin's method, and our own script averages over energy, so counts and shares are approximate.", "A shell's centre is the mean energy of the middle 80% of its filled states, over all its element's atoms, and its marks are the means around their 10% and 90% points. Its count includes its share of the bonds, so a formally empty shell has one too.", "Energies are from the Fermi level, and states are counted down to −12 eV. A shell may have gaps between its marks, so its centre is a mean and needn't be a level. Weight in a distant band can pull a mark far out, and the centre too.", "Densities of states are of both spins, and are converged to about 5%, except beside narrow peaks and in dips. Those at the Fermi level are averaged over about 0.1 eV, so beside a steep edge they take in its tail.", "The empty d shell of Ca is projected on for the shares, and not for the counts.", "The d shell of Ca is wide enough to take in part of the neighbours' states, so its weight at the Fermi level can be too high."], "caution": "Some of these results are doubtful; see the notes after them.", "structure": {"cell": {"a": 9.172, "b": 7.628, "c": 8.377, "beta": 106.24}, "sites": [["Ca", "4e", 0.0463, 0.0083, 0.2139], ["Ca", "4e", 0.2723, 0.6553, 0.1028], ["Ca", "4e", 0.3459, 0.1829, 0.976], ["Pd", "4e", 0.0658, 0.172, 0.5305], ["Ag", "4e", 0.4217, 0.5378, 0.8219]], "relaxed_in": "r²SCAN", "starting_structure": "a calculated one from the Alexandria database"}, "values": {"filled_shells": {"Pd 4d": {"electrons_per_atom": 9.7, "centre_eV": -2.97, "lower_mark_eV": -3.6, "upper_mark_eV": -2.4}, "Ag 4d": {"electrons_per_atom": 9.9, "centre_eV": -5.14, "lower_mark_eV": -5.5, "upper_mark_eV": -4.8}}, "states_at_the_fermi_level_per_eV_per_atom": 0.54, "mean_states_per_eV_per_atom_in_ranges_from_the_fermi_level": {"−1.5 to 0 eV": 0.41, "−0.3 to 0 eV": 0.46, "0 to 0.3 eV": 0.63, "0 to 1.5 eV": 0.8}, "shares_at_the_fermi_level_percent": {"Ca 3d": 50, "Pd 4d": 3, "Ag 4d": 1, "the rest": 46}, "states_at_the_fermi_level_per_eV_per_atom_of_its_element": {"Ca 3d": 0.45, "Pd 4d": 0.08, "Ag 4d": 0.023}}, "ground_state": {"method": "r²SCAN", "program": "our DFT code", "energy_above_hull_meV_per_atom": 36, "magnetic_order": "none"}, "notes_on_the_results": {"notes": ["Within 1.5 eV of the Fermi level the density of states, per eV and atom and averaged over about 0.1 eV, is highest (1.02) at +1.45 eV. Within 1.5 eV of the Fermi level it is lowest (0.34) at −1.05 eV.", "The rest of the states lies in shells that aren't named, such as most elements' outer s, or in no orbital, as between the atoms. At the Fermi level it is so large that the named shells are a poor description. Most metals' empty p shells aren't projected on, so their neighbours' counts and shares take in part of that weight."]}, "run_times": {"this_property": ["Our DFT code, r²SCAN single point with density of states, 2 runs (20 atoms, 100 k-points, 576-point k-mesh for the density of states): 66 s to 2.7 min each on 16 vCPUs.", "Of these, the runs added for the analysis of the shells (methods run: r²SCAN) used 18 vCPU-minutes.", "Of these, the runs added for the analysis of the Fermi level (methods run: r²SCAN) used 43 vCPU-minutes.", "A calculation may also rest on runs that weren't added for it."]}}